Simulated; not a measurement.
{"formula": "Ba2MgZn4Sn3", "space_group": "P-4m2", "property": "relaxed structure and formation energy", "method": {"name": "r²SCAN", "program": "dft", "known_error": "On alloys and other crystals with few anions or none in our tests, it missed measured formation enthalpies by 0.05 eV per atom and volumes by 1.5% on average. Its competing phases and elements may have used any of our builds. Put on one zero, their energies agreed within 0.13 meV per atom in nine of ten, but about one magnetic run in fifty ended in another state."}, "notes": ["A learned potential took the relaxation's first steps, and DFT finished it. No distortion of lower symmetry was looked for, except any that an order of spins or orbitals brings, so the crystal may be unstable against one.", "The values with spin–orbit coupling rest on a further run, with no atom moved. All the others leave it out.", "The hull is built from a list of measured and predicted phases of these elements, in the same method. Most of those were relaxed by a learned potential and then loosely by DFT, which in a few left the potential's cell as it was.", "The states at the Fermi level are averaged over about 0.1 eV.", "A label such as Zn1 counts that element's sites, in the structure's order.", "The formation energy is relative to bcc Ba, hcp Mg, hcp Zn and grey Sn.", "Our list of phases has no other structure of this formula, so none was compared.", "r²SCAN puts grey tin, the reference for Sn, about 0.1 eV per atom too far below white tin, the metal (against the real difference in Mehl et al., arXiv:2010.07168). So a metal's formation energy can be about 0.1 eV too high for each Sn atom, as our fit to measured intermetallics also finds, with a wide scatter. That changes its energy above the hull only where elemental Sn is a competing phase."], "structure": {"cell": {"a": 4.66, "c": 11.625}, "sites": [["Ba", "2g", 0, 0.5, 0.2616], ["Mg", "1a", 0, 0, 0], ["Zn", "1c", 0.5, 0.5, 0.5], ["Zn", "1d", 0, 0, 0.5], ["Zn", "2g", 0, 0.5, 0.8633], ["Sn", "1b", 0.5, 0.5, 0], ["Sn", "2g", 0, 0.5, 0.6289]], "relaxed_in": "r²SCAN", "before_relaxation": {"source": "a calculated one from the Alexandria database", "space_group": "P-4m2", "cell": {"a": 4.711, "c": 11.672}, "sites": [["Ba", "2g", 0, 0.5, 0.2615], ["Mg", "1a", 0, 0, 0], ["Zn", "1c", 0.5, 0.5, 0.5], ["Zn", "1d", 0, 0, 0.5], ["Zn", "2g", 0, 0.5, 0.8635], ["Sn", "1b", 0.5, 0.5, 0], ["Sn", "2g", 0, 0.5, 0.6286]]}}, "values": {"formation_energy_eV_per_atom": -0.433, "energy_above_hull_meV_per_atom": 53, "cohesive_energy_eV_per_atom": 2.58, "band_gap_eV": 0.0, "states_at_fermi_level_per_eV_per_atom": 0.33, "unenhanced_sommerfeld_coefficient_mJ_per_K2_per_mol_of_atoms": 0.78, "density_g_per_cm3": 6.03, "volume_Å3_per_atom": 25.25, "magnetic_order": "none", "formation_energy_with_spin_orbit_eV_per_atom": -0.434, "band_gap_with_spin_orbit_eV": 0.0, "states_at_fermi_level_with_spin_orbit_per_eV_per_atom": 0.32, "dimensions_of_bonding": 3, "is_polar": false, "nearest_neighbours_Å": {"Zn–Sn": 2.72, "Mg–Zn": 2.82, "Ba–Sn": 3.53}, "neighbours": {"Ba": "6 Sn (4 at 3.53 and 2 at 3.83 Å), 8 Zn (4 at 3.60 and 4 at 3.62 Å) and 2 Mg at 3.83 Å [1 more Sn at 4.27 Å]", "Mg": "4 Zn at 2.82 Å, 4 Sn at 3.30 Å and 4 Ba at 3.83 Å [distorted cuboctahedron]", "Zn1 and Zn2": "4 Sn at 2.77 Å, 4 Zn at 3.30 Å and 4 Ba at 3.62 Å", "Zn3": "3 Sn (1 at 2.72 and 2 at 2.82 Å), 2 Mg at 2.82 Å and 4 Ba at 3.60 Å", "Sn1": "4 Zn at 2.82 Å, 4 Mg at 3.30 Å and 4 Ba at 3.83 Å [distorted cuboctahedron]", "Sn2": "5 Zn (1 at 2.72 and 4 at 2.77 Å) and 4 Ba at 3.53 Å"}, "lowest_mixture_of_other_formulas": [{"formula": "BaMgZnSn2", "space_group": "P4/nmm", "share_of_atoms": 0.5, "formation_energy_eV_per_atom": -0.54, "structure_is_from": "our own calculations"}, {"formula": "BaZn13", "space_group": "Fm-3c", "share_of_atoms": 0.255, "formation_energy_eV_per_atom": -0.216, "structure_is_from": "the Materials Project"}, {"formula": "Ba3Zn2Sn4", "space_group": "C2/m", "share_of_atoms": 0.164, "formation_energy_eV_per_atom": -0.663, "structure_is_from": "OQMD"}, {"formula": "BaZnSn", "space_group": "P6_3/mmc", "share_of_atoms": 0.082, "formation_energy_eV_per_atom": -0.636, "structure_is_from": "the Materials Project"}], "energy_above_that_mixture_meV_per_atom": 53}, "notes_on_the_results": {"notes": ["No lower state came from starting with parallel spins."]}, "run_times": {"relaxation_and_ground_state": ["The learned potential PET-MAD, first guess at the structure, which DFT may not use (10 atoms): 14 s on 4 vCPUs (AMD EPYC).", "r²SCAN single point, 5 runs (10 atoms): from 15 s (32 k-points, spin-polarised) to 23 s (384 k-points) on 4 vCPUs, summing to 94 s.", "r²SCAN relaxation (10 atoms, 144 k-points, 5 steps): 38 s on 4 vCPUs (Intel Xeon).", "r²SCAN relaxation (10 atoms, 384 k-points, 4 steps): 18 s on 16 vCPUs (AMD EPYC).", "r²SCAN single point with band energies (10 atoms, 196 k-points, bands at 101 k-points): 19 s on 16 vCPUs (AMD EPYC).", "r²SCAN single point with density of states (10 atoms, 147 k-points, 1,176-point k-mesh for the density of states): 9 s on 16 vCPUs (AMD EPYC).", "r²SCAN+SOC single point with density of states (10 atoms, 147 k-points, 1,176-point k-mesh for the density of states): 41 s on 16 vCPUs (AMD EPYC).", "Together these used 33 vCPU-minutes."]}}